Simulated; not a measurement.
{"formula": "RbEuTe2O8", "space_group": "C2/c", "property": "magnetic ground state among collinear orders", "method": {"name": "r²SCAN", "program": "dft", "known_error": "On compounds whose moments are Eu's in our tests, it told rightly whether a magnet has a net moment or is an antiferromagnet in 40 of 65, gave a net moment to 25 of the 51 antiferromagnets, and gave moments to all 6 that have no magnetic order. Its competing phases and elements may have used any of our builds. Put on one zero, their energies agreed within 0.13 meV per atom in nine of ten, but about one magnetic run in fifty ended in another state."}, "notes": ["The moments are spins alone, and a site's is that within a sphere whose radius is about 0.4 of its atom's shortest bond.", "A label such as O2 counts that element's sites, in the structure's order.", "The values with spin–orbit coupling rest on a further run, with no atom moved and the spins started along c. All the others leave it out.", "r²SCAN puts Eu's filled 4f levels too high, which narrows the gap of a compound of divalent Eu or closes it, and its volume can be 5% too small. It also binds trivalent Eu too weakly, by about 0.6 eV for each Eu atom beyond its usual error, in our test against measurement.", "Beside the open 4f shell of trivalent Ce, Eu or Yb, the gap in r²SCAN usually opens at the 4f levels, and was 4 to 8 times too narrow in our tests on five oxides."], "caution": "Some of these results are doubtful; see the notes after them.", "structure": {"cell": {"a": 10.674, "b": 10.886, "c": 7.286, "beta": 129.05}, "sites": [["Rb", "4e", 0, 0.2004, 0.25], ["Eu", "4e", 0, 0.7861, 0.25], ["Te", "8f", 0.1897, 0.4888, 0.6959], ["O", "8f", 0.0229, 0.3927, 0.9713], ["O", "8f", 0.1294, 0.0813, 0.6869], ["O", "8f", 0.1822, 0.4313, 0.4321], ["O", "8f", 0.2258, 0.1596, 0.1436]], "relaxed_in": "r²SCAN", "starting_structure": "a guess, made by putting other elements into another crystal's structure, and relaxing or resizing it with learned potentials"}, "values": {"magnetic_order": "ferromagnetic", "kind_of_order_is_decided_in_this_method": false, "net_moment_μB_per_formula_unit": 6.0, "magnetisation_T": 0.43, "site_moments_μB": {"Eu": 5.92, "O2": -0.03}, "with_spin_orbit": {"sizes_of_spin_moments_μB": {"Eu": 5.89}, "net_spin_moment_μB_per_formula_unit": 5.98}, "without_it_on_the_same_k_points": {"sizes_of_spin_moments_μB": {"Eu": 5.92}, "net_spin_moment_μB_per_formula_unit": 6.0}, "list_of_orders": [{"order": "parallel spins", "energy_meV_per_magnetic_atom": 0}, {"order": "spins opposed in half of the Eu–Eu pairs at 4.23 Å, none at 5.91 Å and none at 7.22 Å", "energy_meV_per_magnetic_atom": 0.5}, {"order": "spins opposed in half of the Eu–Eu pairs at 4.23 Å, none at 5.91 Å and all at 7.22 Å", "energy_meV_per_magnetic_atom": 0.5}, {"order": "spins opposed in none of the Eu–Eu pairs at 4.23 Å, half at 5.91 Å and half at 7.22 Å", "energy_meV_per_magnetic_atom": 0.5}, {"order": "spins opposed in all of the Eu–Eu pairs at 4.23 Å, none at 5.91 Å and none at 7.22 Å", "energy_meV_per_magnetic_atom": 10.3}]}, "ground_state": {"method": "r²SCAN", "program": "dft", "energy_above_hull_meV_per_atom": 0}, "notes_on_the_results": {"notes": ["By their coarse meshes of k-points, the list's energies can be several meV off.", "Its Eu has a moment of about 6 μB, which marks it as trivalent, or nearly so. The real trivalent ion has no moment in its ground state, since its orbital moment, which is left out here, cancels its spin. r²SCAN also puts its one empty majority-spin 4f level at or just above the Fermi level, which closes any real gap or makes it far too narrow.", "The magnetic order is undecided, since the lowest states are too close to rank with confidence. One of them has opposed spins and no net moment, and the values are for another.", "This is the lowest state found from ten collinear starts. The list's distances and energies, per Eu, are from rougher runs with fewer k-points, on the structure relaxed from parallel spins. With the full k-points, and relaxed only where that promised a gain, the best other state of short period (spins opposed in half of the pairs at 4.23 Å, none at 5.91 Å and all at 7.22 Å) lies 0.5 meV per Eu higher. An order that turns over less often, as with two layers up and two down, or unevenly, as with one spin in four, lies closer to parallel spins, at +0.5 meV per Eu with the full k-points, but isn't counted as the best other state. The gap depends on the order: in r²SCAN and on the same k-points, another state, with opposed spins and no net moment, has a gap that is 0.06 eV wider. The list leaves out further states, from +0.9 up."]}}